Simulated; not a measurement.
{"formula": "Hf3Pt4Zn2", "space_group": "C2/m", "property": "electric field gradients and quadrupole couplings", "method": {"name": "r²SCAN", "program": "dft", "known_error": "These runs use's own PAW data, which differ from the ground state's."}, "notes": ["The gradients are for atoms at rest. Vzz is the tensor's principal value of largest size. A coupling is the size of eQVzz/h, for the isotope's tabulated quadrupole moment Q (Stone, IAEA, INDC(NDS)-0833, 2021). A site's number counts its element's sites in the structure's order.", "Spin–orbit coupling is left out, which can move the gradients at and beside Hf and Pt. In our tests it moved some heavy elements' by next to nothing, and Bi's in Bi₂Se₃ by over half."], "caution": "Some of these results are doubtful; see the notes after them.", "values": {"sites": {"Hf1": {"Vzz_1e21_V_per_m2": -9.61, "asymmetry": 0.16, "isotope": "177Hf", "quadrupole_coupling_size_MHz": 783, "highest_NQR_line_MHz": 167}, "Hf2": {"Vzz_1e21_V_per_m2": 12.6, "asymmetry": 0.62, "isotope": "177Hf", "quadrupole_coupling_size_MHz": 1028, "highest_NQR_line_MHz": 211}, "Pt1": {"Vzz_1e21_V_per_m2": -6.05, "asymmetry": 0.66, "Vzz_axis": "at 48° to its shortest bond (to Zn)"}, "Pt2": {"Vzz_1e21_V_per_m2": 8.56, "asymmetry": 0.84, "Vzz_axis": "along its bonds to Hf and Zn"}, "Zn": {"Vzz_1e21_V_per_m2": -3.08, "asymmetry": 0.14, "isotope": "67Zn", "quadrupole_coupling_size_MHz": 9.07, "highest_NQR_line_MHz": 2.71}}}, "structure": {"cell": {"a": 8.109, "b": 4.664, "c": 8.42, "beta": 102.08}, "sites": [["Hf", "2a", 0, 0, 0], ["Hf", "4i", 0.3692, 0, 0.2551], ["Pt", "4i", 0.0452, 0, 0.3303], ["Pt", "4i", 0.3124, 0, 0.9241], ["Zn", "4i", 0.2707, 0, 0.5945]], "relaxed_in": "r²SCAN", "starting_structure": "a calculated one from the Alexandria database"}, "ground_state": {"method": "r²SCAN", "program": "dft", "energy_above_hull_meV_per_atom": 87, "magnetic_order": "none"}, "notes_on_the_results": {"notes": ["By Löwdin's projections in the DFT code, Pt1's d orbitals hold 9.02 electrons, and dxy + dx²−y² − (dxz + dyz)/2 − dz² is +0.01, with z along the axis of Vzz; Pt2's d orbitals hold 8.95 electrons, and dxy + dx²−y² − (dxz + dyz)/2 − dz² is +0.02, with z along the axis of Vzz. These counts move charge from anions to cations, so they compare only between sites with like neighbours, and to about 0.03 electron. A positive imbalance makes Vzz more positive, but uneven p orbitals, which aren't counted, often outweigh it.", "The gradient at Pt1 and Pt2 is what is left of large parts that cancel.", "At Hf1, Hf2 and Zn, a coarser mesh of k-points may change the gradient by up to a quarter, or by 0.04 × 10²¹ V/m² where it is small.", "We haven't compared a gradient at Pt1 and Pt2 with measurement, so the known error doesn't cover it.", "Where the asymmetry is near 1, Vzz's sign and axis say little."]}, "run_times": {"this_property": ["r²SCAN single point with electric field gradients (9 atoms, 2,592 k-points): 1.7 min on 16 vCPUs (Intel Xeon).", "r²SCAN single point with electric field gradients on a coarser k-mesh as a check (9 atoms, 1,176 k-points): 62 s on 4 vCPUs (Intel Xeon).", "r²SCAN single point (9 atoms, 576 k-points): 34 s on 16 vCPUs (Intel Xeon).", "Together these used 40 vCPU-minutes."]}}